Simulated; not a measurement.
{"formula": "CsK2TaO4", "space_group": "I-42m", "property": "band gap", "method": {"name": "HSE06, without phonons or spin–orbit coupling, but for the values that name the coupling", "program": "dft"}, "notes": ["The change that spin–orbit coupling makes to the gap is from HSE06 made self-consistent with it."], "structure": {"cell": {"a": 6.531, "c": 8.086}, "sites": [["Cs", "2a", 0, 0, 0], ["K", "4d", 0, 0.5, 0.25], ["Ta", "2b", 0, 0, 0.5], ["O", "8i", 0.1657, 0.1657, 0.3696]], "relaxed_in": "r²SCAN", "starting_structure": "a calculated one from the Alexandria database"}, "values": {"band_gap_eV": 5.34, "gap_type": "direct", "valence_top_at": "Γ", "conduction_bottom_at": "Γ", "least_direct_gap_eV": 5.34, "band_gap_with_spin_orbit_eV": 5.32, "least_direct_gap_with_spin_orbit_eV": 5.32}, "ground_state": {"method": "r²SCAN", "program": "dft", "energy_above_hull_meV_per_atom": 6, "band_gap_eV": 4.43, "band_gap_with_spin_orbit_eV": 4.42, "magnetic_order": "none"}, "notes_on_the_results": {"on_the_method": {"known_error": "In our tests on 35 oxides of early transition metals to which it gave over 4 eV, HSE06's gap was always wider than the measured one, mostly an edge of absorption, by 1.0 eV on average."}}, "run_times": {"this_property": ["HSE06 single point with band energies (8 atoms, 3×3×3 k-mesh, bands at 5 k-points): 5 s on 16 vCPUs (AMD EPYC).", "HSE06 single point (8 atoms, 3×3×3 k-mesh): 4 s on 16 vCPUs (AMD EPYC).", "HSE06+SOC single point (8 atoms, 3×3×3 k-mesh): 40 s on 16 vCPUs (Intel Xeon).", "Together these used 13 vCPU-minutes."]}}